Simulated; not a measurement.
{"property": "migration barrier of a dopant or an impurity", "host": "TaC", "host_structure": "rock-salt", "guest": "Re", "defect": "Re on a site of Ta, paired with a vacancy of Ta", "definition": "The highest point of the lowest path that was found on which the guest can travel without end in at least one direction, counted from the defect's lowest form (a form is a relaxed local minimum). As for diffusion in equilibrium, the path needn't pass through that form, though a guest that starts there has to get out of it first. Only paths on which the vacancy stays within 4.5 Å of the guest's site count, so the path has any way that the vacancy needs round the guest as well as their exchange. At most one host atom may be on a site of another element, and it has to stay near the guest. It leaves out the energy to form the vacancy.", "method": "Plane-wave PAW DFT in our DFT code, on the host's r²SCAN lattice, with the supercell fixed and all atoms free. Forms were relaxed from many starts and joined by climbing-image elastic bands, in r²SCAN at 420 eV, in 128 sites with 2×2×2 k-points. In all it took 37 relaxations and 40 bands in r²SCAN. r²SCAN's barrier is from single points on the deciding structures, at 520 eV with 4×4×4 k-points. It has no spin polarisation. There is no zero-point, thermal, spin–orbit or added dispersion term.", "known_errors": "r²SCAN missed 10 measured activation energies of solutes in Cu and Al by 0.23 eV on average (at worst 0.56 too low). No other host was checked. The search can miss a lower form or path. A second one, with other random starts and twice the effort, moved 3 of 97 barriers by over 0.1 eV. VASP, on the same structures, came within 0.02 eV of 18 r²SCAN barriers of closed-shell defects in hosts with a gap, on average, and 0.11 at worst.", "doubts": ["Some of these results are doubtful; see the notes after them."], "migration_barrier_eV": {"r2SCAN": 4.69}, "r2SCAN_barrier_is_for_travel": "in all three dimensions", "highest_hop_in_which_the_guest_moves": {"top_over_the_lowest_form_eV": {"r2SCAN": 3.92}, "top_over_its_own_lower_end_in_r2SCAN_as_relaxed_eV": 3.76}, "directions": {"about": "These are r²SCAN's as relaxed, and those by extent count from form A. Directions and planes are in the conventional cell, and stand for their equivalents, which together may span more dimensions than one path does. All but the lowest had a lighter search, and so are upper bounds.", "r2SCAN_barriers_by_extent_of_travel_eV": {"in all three dimensions": 4.62}}, "path": {"about": "Structures and energies here are r²SCAN's as relaxed, before the final single points, and energies count from form A. A letter stands for all of a form's copies by symmetry, and a hop may be taken either way. Up to five of the lowest forms are listed, with those on the path. Other atoms than those named may lie well off their sites.", "forms": {"A": {"r2SCAN_energy_eV": 0.0, "is": "Re on a site of Ta, with a site of Ta empty 4.5 Å from its own. Nearest to the guest are 6 C at 2.16 to 2.31 Å."}, "B": {"r2SCAN_energy_eV": 0.19, "is": "Re on a site of Ta, with a site of Ta empty 3.2 Å from its own. Nearest to the guest are 6 C at 2.07 to 2.38 Å."}, "C": {"r2SCAN_energy_eV": 2.13, "is": "Re on a site of Ta, with a site of Ta empty 4.5 Å from its own. Nearest to the guest are 5 C at 2.22 to 2.38 Å."}, "D": {"r2SCAN_energy_eV": 2.15, "is": "Re on a site of Ta, with a site of Ta empty 3.2 Å from its own. Nearest to the guest are 7 C at 2.11 to 2.36 Å."}, "E": {"r2SCAN_energy_eV": 2.39, "is": "Re on a site of Ta, with a site of Ta empty 3.2 Å from its own. Nearest to the guest are 6 C at 2.14 to 2.30 Å."}}, "hops": [{"hop": 1, "between": ["B", "B"], "largest_moves": "Ta by 3.0 Å", "r2SCAN_energies_along_it_eV": [0.19, 0.58, 2.16, 4.01, 4.62, 4.3, 2.66, 1.2, 0.39, 0.2], "is_the_highest": true}, {"hop": 2, "between": ["B", "B"], "largest_moves": "Re by 2.7 Å", "r2SCAN_energies_along_it_eV": [0.19, 0.9, 3.27, 3.95, 3.46, 2.08, 0.58, 0.2]}], "a_sequence_of_hops_that_repeats": [1, 2], "at_the_highest_saddle": "Nearest to the guest are 3 C at 2.06 to 2.10 Å and 3 C at 2.36 to 2.54 Å.", "r2SCAN_top_of_the_lowest_path_found_that_passes_through_A_as_relaxed_eV": 5.12}, "r2SCAN_as_relaxed_by_sites_in_the_supercell_eV": {"128": 4.62}, "structures": {"about": "The cells are the host's r²SCAN ones. The atoms are those within 4.5 Å of the guest, in Å from it, as r²SCAN relaxed them. The saddle needn't lie beside the lowest form.", "space_group": "Fm-3m (225)", "conventional_cell_ang": [[4.462, 0.0, 0.0], [0.0, 4.462, 0.0], [0.0, 0.0, 4.462]], "supercell_ang": [[0.0, 8.924, 8.924], [8.924, 0.0, 8.924], [8.924, 8.924, 0.0]], "lowest_form": ["Re 0.00 0.00 0.00", "C 2.16 -0.10 0.14", "C -0.11 2.16 0.14", "C -0.11 -0.10 -2.17", "C -0.10 -0.09 2.26", "C -0.10 -2.29 0.12", "C -2.30 -0.09 0.12", "Ta 2.08 -0.09 -2.08", "Ta -0.10 2.09 -2.07", "Ta 2.11 2.12 0.12", "Ta -0.10 -2.29 -2.09", "Ta -2.30 -0.09 -2.09", "Ta 2.12 -2.32 0.12", "Ta -2.33 2.13 0.12", "Ta 2.06 -0.09 2.40", "Ta -0.10 2.07 2.40", "Ta -2.33 -2.32 0.12", "Ta -0.10 -2.26 2.40", "Ta -2.28 -0.09 2.40", "C 2.13 2.14 -2.10", "C 2.13 -2.32 -2.10", "C -2.33 2.14 -2.10", "C 2.13 2.14 2.34", "C -2.33 -2.32 -2.10", "C 2.13 -2.32 2.35", "C -2.33 2.14 2.35", "C -2.33 -2.32 2.35", "Ta 4.37 -0.11 0.14", "Ta -0.12 4.38 0.14", "Ta -0.11 -0.10 -4.39"], "highest_saddle": ["Re 0.00 0.00 0.00", "C 0.22 -2.04 -0.22", "C -2.07 0.24 -0.22", "C 0.22 0.24 2.07", "C 0.32 0.32 -2.32", "C 2.33 0.30 -0.32", "C -0.04 2.54 0.03", "Ta 1.30 1.94 -1.27", "Ta -2.00 0.22 2.00", "Ta 0.22 -2.01 2.03", "Ta -2.03 -2.01 -0.22", "Ta 2.47 -1.94 -0.22", "Ta 0.22 -1.96 -2.47", "Ta 2.45 0.31 1.98", "Ta -1.99 0.32 -2.45", "Ta 0.25 2.49 2.07", "Ta -2.08 2.51 -0.26", "C -2.01 -2.01 2.01", "Ta 2.62 0.08 -2.62", "C 2.44 -1.97 2.00", "C -2.00 -1.97 -2.44", "C -2.04 2.47 2.03", "C 2.47 -2.03 -2.47", "C -2.05 2.47 -2.45", "C 2.44 2.47 2.05", "Ta 0.24 -4.18 -0.25", "Ta 0.22 0.25 4.25", "Ta -4.25 0.25 -0.23", "C 2.64 2.48 -2.65"]}, "notes_on_the_results": {"doubts": ["The lowest form has the vacancy as far from the guest as the definition allows, so they may repel, and be kept together only by the definition. r²SCAN's barrier counts from a separation of 4.5 Å, and leaves out any work to bring the vacancy there."]}, "warnings_in_any_run_including_those_set_aside": {"cutoff_below_recommended": "The cutoff of 420 eV is below the recommended 500 eV.", "neb_end_point": "The last end point has a residual force of 0.137 eV/Å, so the barrier from this end point is underestimated."}, "run_times": ["a stretch of the search, which is many r²SCAN relaxations and elastic bands, in our DFT code, 7 runs (127 atoms): 2,500 to 7,387 s each on 16 vCPUs (AMD EPYC).", "r²SCAN single point, at the higher cutoff and on the finer mesh, in our DFT code, 4 runs (127 atoms): 351 to 399 s each on 16 vCPUs (AMD EPYC)."]}